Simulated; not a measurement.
{"formula": "Li4GdBiO6", "space_group": "C2", "property": "effective masses", "method": {"name": "r²SCAN without spin–orbit coupling or phonons, as the bare bands' conductivity masses, averaged over each edge's carriers at 300 K", "program": "The DFT code and BoltzTraP2 26.3.1", "known_error": "We have no test on magnets or on bands as narrow as its holes', whose masses depend strongly on the functional, and whose real carriers often hop as small polarons."}, "notes": ["A carrier's mass is the harmonic mean over directions.", "The distance to the next band is the least at one k-point, among the states within 0.1 eV of the edge.", "A density-of-states mass is that of one band with both spins which would hold as many carriers.", "Spin–orbit coupling on its heavy atoms can change the masses markedly.", "The moments are held in their order, which a real crystal may have lost at 300 K. Another order, even of nearly the same energy, can halve or double a heavy mass.", "Coordinates of k are in the reciprocal axes of the conventional cell.", "The remaining notes are on the crystal's structure and ground state.", "The gap in r²SCAN is typically 20 to 30% too narrow, by our tests.", "r²SCAN can choose the wrong magnetic order, or give one to a crystal that really has none."], "caution": "The crystal's structure or ground state is in some doubt; see the notes after the results.", "structure": {"cell": {"a": 5.507, "b": 9.858, "c": 5.277, "beta": 107.15}, "sites": [["Li", "2a", 0, 0, 0], ["Li", "2a", 0, 0.3081, 0], ["Li", "2a", 0, 0.5912, 0], ["Li", "2b", 0, 0.1298, 0.5], ["Gd", "2b", 0, 0.7888, 0.5], ["Bi", "2b", 0, 0.4563, 0.5], ["O", "4c", 0.2138, 0.3004, 0.7374], ["O", "4c", 0.2415, 0.4579, 0.2546], ["O", "4c", 0.2262, 0.6098, 0.7404]], "relaxed_in": "r²SCAN", "starting_structure": "a calculated one from the Open Quantum Materials Database"}, "values": {"electron_mass_mₑ": 0.61, "electron_masses_by_direction_mₑ": {"at 5° from [10−1]": 0.86, "across that direction": 0.53}, "electron_density_of_states_mass_mₑ": 0.42, "effective_density_of_conduction_states_at_300_K_per_cm3": 6.9e+18, "conduction_bottom_at": "Γ", "distance_to_the_next_conduction_band_of_its_spin_eV": 2.74, "distance_to_the_conduction_bottom_of_the_other_spin_eV": 0.04, "hole_mass_mₑ": 3.6, "hole_masses_by_direction_mₑ": {"at 8° from [10−1]": 2.3, "at 11° from [101]": 3.2, "along b": 9.9}, "hole_density_of_states_mass_mₑ": 4.2, "effective_density_of_valence_states_at_300_K_per_cm3": 2.2e+20, "valence_top_at": "zone-boundary point k = (0, 1, 0)", "distance_to_the_next_valence_band_of_its_spin_eV": 0.08, "distance_to_the_valence_top_of_the_other_spin_eV": 0.16}, "ground_state": {"method": "r²SCAN", "program": "dft", "energy_above_hull_meV_per_atom": 56, "magnetic_order": "ferromagnetic", "kind_of_order_is_decided_in_this_method": false}, "notes_on_the_results": {"notes": ["The remaining notes are on the crystal's structure and ground state.", "The magnetic order is undecided, since the lowest states are too close to rank with confidence.", "The gap depends on the order: in r²SCAN and on the same k-points, another state, with opposed spins and no net moment, has a gap that is 0.05 eV wider."]}, "run_times": {"this_property": ["r²SCAN single point with band energies, 5 runs (12 atoms, 288 k-points, spin-polarised): from 24 s (bands at 125 k-points) to 59 s (bands at 258 k-points) on 16 vCPUs, summing to 3.4 min.", "BoltzTraP2, band interpolation and Boltzmann transport (12 atoms, 9 bands, 640 irreducible k-points): 16 s on 4 vCPUs (AMD EPYC).", "Together these used 56 vCPU-minutes."]}}